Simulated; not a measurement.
{"formula": "BaCaSn", "space_group": "Pnma", "property": "band gap", "method": {"name": "HSE06, without phonons or spin–orbit coupling, but for the values that name the coupling", "program": "dft"}, "notes": ["HSE06's band edges were sought on its k-mesh, at points where the ground state's bands lie at or near their edges, and where its own levels pointed to a narrower gap. So a place that symmetry doesn't fix is usually taken from those bands, and is only rough.", "The change that spin–orbit coupling makes to the gap is from HSE06 made self-consistent with it.", "In our tests on 16 gaps under 4 eV, HSE06 with the coupling was 0.2 eV narrower than measured on average, and it can be 1 eV narrower in an ionic crystal.", "Coordinates of k are in the reciprocal axes of the conventional cell."], "values": {"band_gap_eV": 0.63, "gap_type": "indirect", "valence_top_at": "near k = (0, 0.08, 0.23)", "conduction_bottom_at": "Γ", "least_direct_gap_eV": 0.69, "least_direct_gap_at": "Γ", "band_gap_with_spin_orbit_eV": 0.58, "least_direct_gap_with_spin_orbit_eV": 0.61}, "structure": {"cell": {"a": 8.898, "b": 5.318, "c": 9.674}, "sites": [["Ba", "4c", 0.0207, 0.25, 0.1818], ["Ca", "4c", 0.1441, 0.25, 0.5728], ["Sn", "4c", 0.2768, 0.25, 0.8929]], "relaxed_in": "r²SCAN", "starting_structure": "a calculated one from the Materials Project"}, "ground_state": {"method": "r²SCAN", "program": "dft", "energy_above_hull_meV_per_atom": 0, "band_gap_eV": 0.51, "band_gap_with_spin_orbit_eV": 0.48, "magnetic_order": "none"}, "notes_on_the_results": {"notes": ["At their nearest, the two edges' k-points lie 0.18 Å⁻¹ apart."], "on_the_method": {"known_error": "In our tests on 27 semiconductors to which it gave under 1 eV, HSE06 missed the measured gap by 0.2 eV on average."}}, "run_times": {"this_property": ["HSE06 single point with band energies (12 atoms, 45 k-points, bands at 5 k-points): 35 s on 32 vCPUs (AMD EPYC).", "HSE06 single point with band energies (12 atoms, 8 k-points, bands at 2 k-points): 21 s on 16 vCPUs (AMD EPYC).", "HSE06+SOC single point with band energies (12 atoms, 8 k-points, bands at 2 k-points): 91 s on 16 vCPUs (AMD EPYC 9R45).", "Together these used 49 vCPU-minutes."]}}